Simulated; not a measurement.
{"formula": "Y3Ga5O12", "space_group": "Ia-3d", "property": "the elastic constants, and the bulk, shear and Young's moduli", "method": {"name": "small strains, starting from the crystal as relaxed in r²SCAN+D3", "program": "our DFT code", "run_in": "r²SCAN+D3", "as_run": ["Our DFT code strained the relaxed crystal, in r²SCAN+D3."], "in_general": "The cell is strained slightly along each independent direction, its atoms are relaxed, and the elastic constants are read from the stresses, in the ground state's own method and magnetic order. The moduli are Hill's means for a dense polycrystal at 0 K. They say how a perfect crystal gives at first, and nothing of when it yields or breaks. Our DFT code, VASP or ABINIT gives the forces and stresses, and our own scripts fit the constants to them. Outside our DFT code they also relax the atoms, and they correct VASP's stress for its cutoff."}, "notes": ["Our DFT code strained the relaxed crystal, in r²SCAN+D3."], "values": {"bulk_modulus_in_GPa": 179, "shear_modulus_in_GPa": 91, "Young's_modulus_in_GPa": 234}, "structure": {"cell": {"a": 12.248}, "sites": [["Y", "24c", 0.125, 0, 0.25], ["Ga", "16a", 0, 0, 0], ["Ga", "24d", 0.375, 0, 0.25], ["O", "96h", 0.0277, 0.0555, 0.6499]], "relaxed_in": "r²SCAN+D3", "starting_structure": "a measured one from the Crystallography Open Database"}, "notes_on_the_results": {"notes": ["Elastic constants in GPa (atoms relaxed under strains of about 1%): C₁₁ = 294, C₁₂ = 122, C₄₄ = 94.6.", "A polycrystal, by Hill's mean: bulk modulus 179 GPa, shear modulus 91.0 GPa, Young's modulus 234 GPa, Poisson's ratio 0.28."]}, "run_times": {"this_calculation": ["Our DFT code, r²SCAN+D3 relaxation in a fixed cell for the elastic constants, 2 runs (80 atoms, 3×3×3 k-mesh, 6 steps): 1.9 to 2.9 min each on 16 vCPUs (AMD EPYC)."]}}